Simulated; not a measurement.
{"formula": "BaV6O11", "space_group": "P6_3/mmc", "property": "the elastic constants, and the bulk, shear and Young's moduli", "method": {"name": "small strains, starting from the crystal as relaxed in LAK", "program": "VASP 6.6.1", "run_in": "LAK", "as_run": ["VASP strained the relaxed crystal, in LAK."], "in_general": "The cell is strained slightly along each independent direction, its atoms are relaxed, and the elastic constants are read from the stresses, in the ground state's own method and magnetic order. The moduli are Hill's means for a dense polycrystal at 0 K. They say how a perfect crystal gives at first, and nothing of when it yields or breaks. Our DFT code, VASP or ABINIT gives the forces and stresses, and our own scripts fit the constants to them. Outside our DFT code they also relax the atoms, and they correct VASP's stress for its cutoff.", "caveats": ["The ground state's runs didn't search the filling of the open d or f shell, so a state of lower energy, perhaps with a gap, may have been missed."]}, "notes": ["VASP strained the relaxed crystal, in LAK."], "values": {"bulk_modulus_in_GPa": null, "shear_modulus_in_GPa": null, "Young's_modulus_in_GPa": null}, "structure": {"cell": {"a": 5.86, "c": 13.4}, "sites": [["Ba", "2c", "1/3", "2/3", 0.25], ["V", "2d", "1/3", "2/3", 0.75], ["V", "4e", 0, 0, 0.1466], ["V", "6g", 0.5, 0, 0], ["O", "4f", "1/3", "2/3", 0.584], ["O", "6h", 0.8507, 0.7014, 0.25], ["O", "12k", 0.1712, 0.3424, 0.0781]], "relaxed_in": "LAK", "starting_structure": "a calculated one from the Materials Project"}, "notes_on_the_results": {"notes": ["Stiffness: no result. A strained cell's calculation didn't finish."]}, "run_times": {"this_calculation": ["The learned potential PET-OMat, finite-difference Hessian to precondition DFT's relaxation, 3 runs (36 atoms): 14 to 17 s each on 4 vCPUs (Intel Xeon), summing to 45 s.", "VASP, LAK relaxation in a fixed cell for the elastic constants, 2 runs (36 atoms, 400 k-points, spin-polarised): 2.6 h (7 steps) and 3.4 h (8 steps) on 32 vCPUs (Intel Xeon).", "VASP, LAK relaxation in a fixed cell for the elastic constants, unfinished (36 atoms, 400 k-points, spin-polarised): 13 h on 32 vCPUs (Intel Xeon).", "Together these used 592 vCPU-hours."]}}